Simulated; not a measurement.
{"formula": "K2CaMgBr6", "space_group": "P2_1/c", "property": "electric field gradients and quadrupole couplings", "method": {"name": "r²SCAN+rVV10", "program": "dft", "known_error": "In our tests on 74 crystals, 83 quadrupole couplings of various elements lay typically 10% from the measured ones, and within 25% four times in five, though small ones can be far off."}, "notes": ["The gradients are for atoms at rest. Vzz is the tensor's principal value of largest size. A coupling is the size of eQVzz/h, for the isotope's tabulated quadrupole moment Q (Stone, IAEA, INDC(NDS)-0833, 2021). A site's number counts its element's sites in the structure's order.", "The remaining notes are on the crystal's structure and ground state.", "The gap of a halide in r²SCAN+rVV10 is typically 25 to 35% too narrow, by our tests."], "structure": {"cell": {"a": 7.342, "b": 7.746, "c": 12.91, "beta": 124.43}, "sites": [["K", "4e", 0.2791, 0.0786, 0.7519], ["Ca", "2a", 0, 0, 0], ["Mg", "2d", 0.5, 0, 0.5], ["Br", "4e", 0.163, 0.018, 0.2597], ["Br", "4e", 0.2476, 0.6873, 0.0475], ["Br", "4e", 0.3659, 0.2054, 0.0481]], "relaxed_in": "r²SCAN+rVV10", "starting_structure": "a calculated one from the Alexandria database"}, "values": {"sites": {"K": {"Vzz_1e21_V_per_m2": -0.68, "asymmetry": 0.04, "isotope": "39K", "quadrupole_coupling_size_MHz": 0.996, "highest_NQR_line_MHz": 0.498}, "Ca": {"Vzz_1e21_V_per_m2": 0.31, "asymmetry": 0.17, "isotope": "43Ca", "quadrupole_coupling_size_MHz": 0.308, "highest_NQR_line_MHz": 0.066}, "Mg": {"Vzz_1e21_V_per_m2": 0.169, "asymmetry": 0.71, "isotope": "25Mg", "quadrupole_coupling_size_MHz": 0.814, "highest_NQR_line_MHz": 0.226}, "Br1": {"Vzz_1e21_V_per_m2": 13.2, "asymmetry": 0.29, "Vzz_axis": "towards a neighbouring Mg", "isotope": "79Br", "quadrupole_coupling_size_MHz": 98.4, "highest_NQR_line_MHz": 49.9}, "Br2": {"Vzz_1e21_V_per_m2": 12.7, "asymmetry": 0.04, "Vzz_axis": "at 13° to its shortest bond (to Mg)", "isotope": "79Br", "quadrupole_coupling_size_MHz": 95.1, "highest_NQR_line_MHz": 47.6}, "Br3": {"Vzz_1e21_V_per_m2": 12.9, "asymmetry": 0.1, "Vzz_axis": "towards a neighbouring Mg", "isotope": "79Br", "quadrupole_coupling_size_MHz": 96.1, "highest_NQR_line_MHz": 48.1}}}, "ground_state": {"method": "r²SCAN+rVV10", "program": "dft", "energy_above_hull_meV_per_atom": 17, "magnetic_order": "none"}, "notes_on_the_results": {"notes": ["By Löwdin's projections, Br1's p orbital along the axis of Vzz holds 1.83 electrons, and the two across it 1.92 each on average; Br2's p orbital along the axis of Vzz holds 1.83 electrons, and the two across it 1.92 each on average; Br3's p orbital along the axis of Vzz holds 1.83 electrons, and the two across it 1.92 each on average. These counts move charge from anions to cations, so they compare only between sites with like neighbours, and to about 0.03 electron. In our tests an imbalance of under 0.2 electron followed the gradient poorly."]}, "run_times": {"this_property": ["r²SCAN+rVV10 single point with electric field gradients (20 atoms, 72 k-points): 16 s on 16 vCPUs (Intel Xeon).", "r²SCAN+rVV10 single point (20 atoms, 72 k-points): 10 s on 16 vCPUs (AMD EPYC).", "Together these used 6.9 vCPU-minutes."]}}